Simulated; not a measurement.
{"material": "bilayer VOBr₂", "family": "bilayers of layered halides, oxides and other crystals", "design": {"layer": "VOBr2"}, "joint": "bilayer VOBr₂", "method": "Two layers in vacuum, at 0 K, with their atoms and lattice relaxed in r²SCAN+rVV10 (PAW, 500 eV, and 700 eV for the lattice). They are also pressed up to 1.2 Å closer and relaxed again, and the lower minimum is kept. Stiffnesses are those between the layers' centres of mass, with each plane of atoms free to move as a whole, and that for shear is the mean of two directions. The parted layers keep the joint's lattice. Where a crystal has two unlike gaps that alternate, only one is calculated. Band gaps are found on a k-mesh, where any spin–orbit shift is r²SCAN's, and any shift to HSE06 is interpolated from a mesh that may be coarser. Energies and forces have no spin–orbit coupling or dipole correction. No other stacking, magnetic order or charge-density wave is sought.", "check_against_measurements": {"summary": "The gap was compared with those of 43 bulk crystals (Crystallography Open Database), 36 of them with halogens outermost. On the 40 that gave a value it was 0.02 Å too wide on average, and 0.11 Å off in a change between two of them, against 1.0 Å for predicting none. Only three had gaps under 2 Å, which came out about 0.16 Å too narrow, and without them the error is 0.09 Å against 0.46. All but one had at most 8 atoms in a layer's cell, as only half of the list does. The comparison leaves out hydroxides, which are unchecked, and five layers with pnictogens outermost that had been compared earlier, one of which was 1.1 Å wider than its bulk crystal. The stiffnesses were compared with 13 crystals' each, nearly all from a bulk crystal's elastic constants or vibrations, which needn't be a bilayer's. A change in the shear stiffness was off by a factor of 2.3, against 2.7 for predicting none, and one in the normal stiffness by a factor of 2.6, which is no better than predicting none. Without that same pnictogen the factors are 1.5 and 1.9. The work of separation is unchecked.", "properties": {"gap between the layers": {"bar": "met", "least_change_taken_as_resolved": "0.35 Å"}}, "failed": {"normal stiffness": "an error in a change of 0.96 in the logarithm, against a bar of 0.25 and 0.88 for predicting no change"}}, "start": "The layers began as they lie in a library's structure of the crystal, in space group 12, which a learned potential had relaxed. Their gap began at 3.03 Å. Once relaxed, they were pressed 1.2 Å closer and relaxed again, which led to a minimum 0.284 J/m² lower than the first, whose gap was 2.84 Å. The results are the lower one's.", "spins": "The spins began parallel. In one layer as it began, they lower the cell's energy by 0.57 eV. The cell's moment is 2.00 μB.", "k_mesh": [15, 15], "values": {"normal_stiffness_GPa_per_nm": 45.2, "breathing_mode_per_cm": 30.1, "breathing_mode_share_of_rigid_motion": 1.0, "shear_stiffness_GPa_per_nm": 20.9, "shear_modes_per_cm": [18.5, 22.3], "gap_between_outermost_nuclei_angstrom": 2.814, "nearest_atoms": "Br–Br", "nearest_distance_angstrom": 3.82, "work_of_separation_J_per_m2": 0.242, "rigid_pull_angstrom_and_J_per_m2": [[-0.3585, 0.0428], [-0.1785, 0.009], [0.0015, 0.0], [0.1815, 0.0066], [0.3615, 0.0222], [0.5415, 0.0422], [0.7215, 0.0636], [0.9015, 0.0845], [1.0815, 0.104]], "one_layer_as_it_lies_in_the_joint": {"method": "HSE06 without spin–orbit coupling", "band_gap_eV": 2.54}, "bilayer": {"method": "HSE06 without spin–orbit coupling", "band_gap_eV": 2.56}}, "structure_before_relaxing": {"lattice_angstrom": [[3.6039, 0.0, 0.0], [0.0, 3.6672, 0.0], [0.0, 0.0, 25.92]], "symbols": ["V", "O", "Br", "Br", "V", "O", "Br", "Br"], "positions_angstrom": [[0.0, 0.0, 9.674], [1.802, 0.0, 9.674], [3.603, 1.834, 11.444], [0.001, 1.834, 7.905], [1.737, 1.834, 16.246], [3.539, 1.834, 16.246], [1.736, 0.0, 18.015], [1.738, 0.0, 14.476]], "layer": [0, 0, 0, 0, 1, 1, 1, 1]}, "structure": {"lattice_angstrom": [[3.7273, 0.0, 0.0], [0.0, 3.6071, 0.0], [0.0, 0.0, 25.92]], "symbols": ["V", "O", "Br", "Br", "V", "O", "Br", "Br"], "positions_angstrom": [[0.232, 0.0, 9.797], [1.861, 0.0, 9.801], [3.681, 1.804, 11.552], [-0.044, 1.804, 8.04], [1.564, 1.804, 16.122], [3.663, 1.804, 16.118], [1.84, 0.0, 17.879], [1.842, 0.0, 14.366]], "layer": [0, 0, 0, 0, 1, 1, 1, 1]}, "run_times": ["r²SCAN+rVV10 single points (4 atoms): 9 s on 4 vCPUs (AMD EPYC).", "r²SCAN+rVV10 single points (4 atoms): 10 s on 16 vCPUs (AMD EPYC).", "r²SCAN+rVV10 relaxation of the lattice in the DFT code, 2 runs (8 atoms): 65 to 264 s each on 16 vCPUs (AMD EPYC).", "r²SCAN+rVV10 relaxation, 3 runs (4 to 8 atoms): 20 to 39 s each on 16 vCPUs (AMD EPYC).", "r²SCAN+rVV10 single points, 19 runs (8 atoms): 27 to 138 s each on 16 vCPUs (AMD EPYC, Intel Xeon).", "r²SCAN+rVV10 band edges, 4 runs (4 to 8 atoms): 9 to 40 s each on 16 vCPUs (AMD EPYC, Intel Xeon).", "HSE06 band edges, 2 runs (4 to 8 atoms): 93 to 256 s each on 16 vCPUs (AMD EPYC)."]}